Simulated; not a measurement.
{"formula": "Li2TaNbO6", "space_group": "R3", "property": "point defect", "of": {"defect": "O vacancy", "site": ["O", "9b", 0.0456, 0.3437, 0.7814]}, "method": {"name": "DD-RSH-CAM supercell at one k-point, with the atoms relaxed from where r²SCAN left them after a search in PBEsol, and corrected for its size, with r²SCAN's changes of energy in a larger supercell of 190 atoms", "program": "VASP 6.6.1, with our DFT code for the band gap and the permittivities, and pydefect 0.10.1 for the correction", "known_error": "Seven anion vacancies' levels were 0.2 eV from measured ones on average; those tests had no larger supercell and no relaxation in the hybrid."}, "notes": ["VASP then relaxed the perfect cell and three of the defect's structures in DD-RSH-CAM, on the same lattice. The perfect cell's atoms moved by up to 0.04 Å, which gained 0.38 eV, and the defect's structures were given the same moves beforehand. The valence-band top is the perfect cell's highest level, moved by r²SCAN's step from its k-point to the true top. The gap of 6.31 eV is DD-RSH-CAM's by our DFT code on r²SCAN's structure, plus the 0.11 eV by which relaxing widened it at the cell's k-point. These values leave out spin–orbit coupling, which narrows the ground state's gap by 0.07 eV. DD-RSH-CAM's share of exact exchange falls from 100% at short range to 21% at long range, which is the inverse of the crystal's electronic permittivity, and is half way between at 0.3 Å. Where a band edge is made of d levels whose shell isn't full, DD-RSH-CAM's gap can be far too wide: by 1 to 3 eV in the monoxides from MnO to NiO (Liu et al., 2020, J. Phys.: Condens. Matter 32, 015502). In our tests it is 0.7 eV too wide in TiO₂, whose shell is empty, and in LiCoO₂, whose cobalt has no moment, it is 6.5 eV where HSE06 gives 4.2.", "An element's sites are numbered in the order in which the structure lists them.", "The remaining notes are on the crystal's structure and ground state.", "In a wide-gap oxide of Ti, V, Nb, Ta, Mo or W, the gap in r²SCAN is typically 0 to 15% below the measured edge of absorption, by our tests."], "caution": "Some of these results are doubtful; see the notes after them.", "values": {"host_band_gap_eV": 6.31, "stable_charges": [2, 1, 0], "further_charges_may_be_stable": true, "transition_levels": [{"charges": "+2/+1", "above_valence_band_eV": 5.07, "below_conduction_band_eV": 1.24}, {"charges": "+1/0", "above_valence_band_eV": 5.25, "below_conduction_band_eV": 1.06}], "capture_of_a_carrier": {"charge_before": 1, "captures": "hole", "zero_phonon_line_eV": 5.07, "relaxation_energy_eV": 1.12, "mean_phonon_energy_meV": 64, "huang_rhys_factor": 17.4, "classical_barrier_to_nonradiative_capture_eV": 3.5, "emission_peak_if_radiative_eV": 3.96, "emission_width_at_300_K_eV": 0.69}}, "structure": {"cell": {"a": 5.136, "c": 13.84}, "sites": [["Li", "3a", 0, 0, 0], ["Li", "3a", 0, 0, 0.4965], ["Ta", "3a", 0, 0, 0.7152], ["Nb", "3a", 0, 0, 0.2159], ["O", "9b", 0.0456, 0.3437, 0.7814], ["O", "9b", 0.0466, 0.7029, 0.2817]], "relaxed_in": "r²SCAN", "starting_structure": "an ordered model of a disordered alloy, made by putting other elements into a structure from the Materials Project or the Crystallography Open Database and relaxing it with the learned potential PET-OMat"}, "ground_state": {"method": "r²SCAN", "program": "our DFT code", "energy_above_hull_meV_per_atom": 2, "magnetic_order": "none"}, "notes_on_the_results": {"notes": ["Charges from +2 to 0 were calculated, in a supercell of 80 atoms whose images lie 10.3 Å apart. There, at one mean-value k-point, away from Γ, VASP relaxed twelve defect structures with PBEsol, and then, with r²SCAN, the best at each charge that the defect held. A relaxation stops, often at its first step in the second functional, once it is predicted to gain under 4 meV more in the first or 8 meV in the second, and that gain is counted. One that runs out of steps may have up to 50 meV left. The size correction (after Kumagai and Oba) uses a static permittivity of 29 to 41 by axis. Each of two sites of O had its own search through the charges. The numbers here are for the site O1, on which the defect costs least in r²SCAN, to within 0.1 eV, in mid-gap.", "With r²SCAN, VASP also relaxed the states that are stable or nearly so in a larger supercell, of 190 atoms whose images lie 13.7 Å apart, and corrected them likewise. That changed their energies by −0.09 eV at +2, −0.02 eV at +1 and +0.04 eV at 0. DD-RSH-CAM wasn't run in that cell, and its energies at those charges are given the same changes.", "As the Fermi level rises through the gap, the defect's charge goes from +2 to +1, then 0. (+2/+1) lies 5.07 eV above the valence-band top and 1.24 eV below the conduction-band bottom. (+1/0) lies 5.25 eV above the valence-band top and 1.06 eV below the conduction-band bottom. No negative state was found to be stable in the gap.", "Counting from the valence-band top, the study from r²SCAN's energies, in HSE06's gap of 5.1 eV, has (+2/+1) at 4.17 eV; (+1/0) at 4.39 eV. That puts (+2/+1) 0.93 eV and (+1/0) 0.71 eV below HSE06's conduction-band bottom.", "At a charge of +2, its nearest Ta (at first 1.88 Å away) moves about 0.45 Å outwards, its 2 nearest Li (at first 2.06 to 2.25 Å away) move about 0.25 Å outwards, and its nearest Nb (at first 2.10 Å away) moves about 0.2 Å outwards. At a charge of +1, with one unpaired electron and 58% of the atoms' spin on one Ta and one Nb, its nearest Ta (at first 1.88 Å away) moves about 0.25 Å outwards, its 2 nearest Li (at first 2.06 to 2.25 Å away) move about 0.2 Å outwards, and its nearest Nb (at first 2.10 Å away) moves about 0.1 Å outwards. At a charge of 0, its nearest Ta (at first 1.88 Å away) moves about 0.15 Å outwards, its 2 nearest Li (at first 2.06 to 2.25 Å away) move about 0.1 Å outwards, and its nearest Nb (at first 2.10 Å away) moves about 0.05 Å inwards.", "The defect's own relaxation in DD-RSH-CAM gained 0.03 eV at +2, 0.02 eV at +1 and 0.05 eV at 0.", "At a charge of +1 the defect can capture a hole from the valence-band top, which frees 5.07 eV. The atoms then move, by 3.0 amu^½ Å in mass-weighted distance, and give 1.12 eV to phonons, so the emission peaks at 3.96 eV. Of that relaxation, 0.38 eV is the correction for the cell's size, mostly for the ions' polarisation beyond it. The motion and its forces are only those within the cell. By the forces that set off that motion, the phonons' mean energy is 64 meV, and so the Huang–Rhys factor is 17. That makes the band 0.63 eV wide at half its height in the cold, and 0.69 eV at 300 K. The two states' parabolas cross 3.5 eV up, which is the classical barrier to capture without light. Any error in DD-RSH-CAM's gap passes into these energies. Stiff modes rule the phonons' mean energy, so the Huang–Rhys factor is a lower bound. This hybrid's light wasn't checked against measurement.", "No run was made at a negative charge, since the search stops where PBEsol shows no level of the defect's own for more electrons, so such a state isn't ruled out.", "The levels on the other site are only for information, and are from r²SCAN's energies in the first supercell, counted from HSE06's valence-band top. On O2 it costs 0.01 eV less in mid-gap, and has (+2/+1) at 4.02 eV; (+1/0) at 4.36 eV.", "The charge +1 is stable by only 0.09 eV, which is within this method's error, so it may not be stable at all."]}, "run_times": {"this_property": ["Our DFT code, r²SCAN DFPT permittivity and Born charges with their ground state (10 atoms, 98 k-points, further k-points of its own for the field's response): 8 s on 16 vCPUs (AMD EPYC).", "Our DFT code, RPA@r²SCAN dielectric matrix at one q-point with its ground state (10 atoms, 4 k-points, 946 empty bands, 150 eV screening cutoff): 7 s on 16 vCPUs (AMD EPYC).", "Our DFT code, DD-RSH-CAM single point (10 atoms, 4×4×4 k-mesh): 23 s on 16 vCPUs (AMD EPYC).", "Our DFT code, DD-RSH-CAM's screened stand-in single point with band energies (10 atoms, 4×4×4 k-mesh, bands at 6 k-points): 65 s on 16 vCPUs (AMD EPYC).", "Our DFT code, r²SCAN single point (10 atoms, 98 k-points): 5 s on 4 vCPUs (AMD EPYC).", "Our DFT code, HSE06 single point with band energies (10 atoms, 4×4×4 k-mesh, bands at 6 k-points): 18 s on 16 vCPUs (AMD EPYC).", "Our DFT code, r²SCAN single point with band energies (10 atoms, 6×6×6 k-mesh, bands at 4 k-points): 12 s on 4 vCPUs (Intel Xeon Platinum 8488C).", "Our DFT code, r²SCAN DFPT Γ-point phonons, permittivity and Born charges with their ground state (10 atoms, 98 k-points, further k-points of its own for the field's response): 14 s on 16 vCPUs (AMD EPYC).", "pydefect, finite-size charge corrections, 18 runs: 2 to 3 s each on 4 vCPUs, summing to 37 s.", "Its runs, timed or not, include those on the perfect crystal, and the semilocal search for the defect's structures."]}}